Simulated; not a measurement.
{"formula": "NaGaCr2O8", "space_group": "C2/m", "property": "infrared spectrum", "method": {"name": "r²SCAN, from the harmonic vibrations at Γ and the Born charges", "program": "dft", "known_error": "In our tests of r²SCAN on 200 measured infrared and Raman lines of 41 crystals, half of the frequencies were within 1.6% and nine in ten within 7%, soft ones worst, but no intensity was compared with a measurement."}, "notes": ["By symmetry, the optical modes are 9Ag + 6Bg, seen in Raman spectra alone; and 7Au + 11Bu, seen in infrared spectra alone.", "Only a few kinds of bond are examined in naming a mode's motion, so it may also stretch others.", "The lines are at their harmonic, transverse frequencies. Stability away from Γ wasn't calculated. Intensities are areas, averaged over directions and for a mole of the formula as it's written. A relative one has the largest as 100, and is null where symmetry forbids the line. Brackets give the direction of the field that is absorbed. Only the main shares of the kinetic energy are given.", "The remaining notes are on the crystal's structure and ground state.", "The gap in r²SCAN is typically 20 to 30% too narrow, by our tests."], "structure": {"cell": {"a": 8.435, "b": 5.461, "c": 6.819, "beta": 90.57}, "sites": [["Na", "2a", 0, 0, 0], ["Ga", "2c", 0, 0, 0.5], ["Cr", "4i", 0.3624, 0, 0.7254], ["O", "4i", 0.2295, 0, 0.5501], ["O", "4i", 0.281, 0, 0.934], ["O", "8j", 0.026, 0.2474, 0.294]], "relaxed_in": "r²SCAN", "starting_structure": "a calculated one from the Materials Cloud three-dimensional crystals database, as copied in the data set Massive Atomic Diversity"}, "values": {"infrared_active_lines": 18, "strongest_line_cm-1": 840, "its_intensity_km_per_mol": 2579, "total_intensity_km_per_mol": 7923, "highest_polar_longitudinal_frequency_cm-1": 1067, "lines": [{"frequency_cm-1": 113, "symmetry": "Au (∥ b)", "relative_intensity": 0, "raman_active": false, "kinetic_energy": "Na 59%, O 38%"}, {"frequency_cm-1": 119, "symmetry": "Ag", "relative_intensity": null, "raman_active": true, "kinetic_energy": "O 67%, Cr 33%", "motion": "shifts CrO₄ groups"}, {"frequency_cm-1": 123, "symmetry": "Bg", "relative_intensity": null, "raman_active": true, "kinetic_energy": "O 95%", "motion": "turns CrO₄ groups"}, {"frequency_cm-1": 125, "symmetry": "Bu (⊥ b)", "relative_intensity": 1, "raman_active": false, "kinetic_energy": "O 41%, Na 40%, Ga 18%"}, {"frequency_cm-1": 148, "symmetry": "Ag", "relative_intensity": null, "raman_active": true, "kinetic_energy": "O 56%, Cr 44%", "motion": "shifts CrO₄ groups"}, {"frequency_cm-1": 154, "symmetry": "Bg", "relative_intensity": null, "raman_active": true, "kinetic_energy": "O 61%, Cr 39%", "motion": "shifts CrO₄ groups"}, {"frequency_cm-1": 159, "symmetry": "Au (∥ b)", "relative_intensity": 0, "raman_active": false, "kinetic_energy": "O 60%, Na 23%, Ga 16%", "motion": "turns CrO₄ groups"}, {"frequency_cm-1": 167, "symmetry": "Bu (⊥ b)", "relative_intensity": 1, "raman_active": false, "kinetic_energy": "Na 62%, O 21%"}, {"frequency_cm-1": 204, "symmetry": "Au (∥ b)", "relative_intensity": 20, "raman_active": false, "kinetic_energy": "O 56%, Ga 29%"}, {"frequency_cm-1": 221, "symmetry": "Bu (⊥ b)", "relative_intensity": 17, "raman_active": false, "kinetic_energy": "Ga 57%, O 20%"}, {"frequency_cm-1": 225, "symmetry": "Bg", "relative_intensity": null, "raman_active": true, "kinetic_energy": "O 99%", "motion": "turns CrO₄ groups"}, {"frequency_cm-1": 230, "symmetry": "Bu (⊥ b)", "relative_intensity": 3, "raman_active": false, "kinetic_energy": "Na 73%, O 16%"}, {"frequency_cm-1": 255, "symmetry": "Au (∥ b)", "relative_intensity": 8, "raman_active": false, "kinetic_energy": "O 74%, Ga 24%"}, {"frequency_cm-1": 294, "symmetry": "Ag", "relative_intensity": null, "raman_active": true, "kinetic_energy": "O 71%, Cr 29%"}, {"frequency_cm-1": 320, "symmetry": "Bu (⊥ b)", "relative_intensity": 6, "raman_active": false, "kinetic_energy": "Ga 47%, O 37%"}, {"frequency_cm-1": 364, "symmetry": "Bu (⊥ b)", "relative_intensity": 1, "raman_active": false, "kinetic_energy": "O 88%", "motion": "bends CrO₄ groups"}, {"frequency_cm-1": 369, "symmetry": "Au (∥ b)", "relative_intensity": 2, "raman_active": false, "kinetic_energy": "O 85%", "motion": "bends CrO₄ groups"}, {"frequency_cm-1": 374, "symmetry": "Ag", "relative_intensity": null, "raman_active": true, "kinetic_energy": "O 96%", "motion": "bends CrO₄ groups"}, {"frequency_cm-1": 404, "symmetry": "Bg", "relative_intensity": null, "raman_active": true, "kinetic_energy": "O 98%", "motion": "bends CrO₄ groups"}, {"frequency_cm-1": 409, "symmetry": "Ag", "relative_intensity": null, "raman_active": true, "kinetic_energy": "O 84%, Cr 16%", "motion": "bends CrO₄ groups"}, {"frequency_cm-1": 414, "symmetry": "Bu (⊥ b)", "relative_intensity": 5, "raman_active": false, "kinetic_energy": "O 83%", "motion": "bends CrO₄ groups"}, {"frequency_cm-1": 414, "symmetry": "Bg", "relative_intensity": null, "raman_active": true, "kinetic_energy": "O 84%, Cr 16%", "motion": "bends CrO₄ groups"}, {"frequency_cm-1": 445, "symmetry": "Ag", "relative_intensity": null, "raman_active": true, "kinetic_energy": "O 92%", "motion": "bends CrO₄ groups"}, {"frequency_cm-1": 456, "symmetry": "Au (∥ b)", "relative_intensity": 3, "raman_active": false, "kinetic_energy": "O 83%", "motion": "bends CrO₄ groups"}, {"frequency_cm-1": 465, "symmetry": "Bu (⊥ b)", "relative_intensity": 5, "raman_active": false, "kinetic_energy": "O 77%", "motion": "bends CrO₄ groups"}, {"frequency_cm-1": 796, "symmetry": "Bg", "relative_intensity": null, "raman_active": true, "kinetic_energy": "O 63%, Cr 37%", "motion": "stretches Cr–O antisymmetrically"}, {"frequency_cm-1": 840, "symmetry": "Au (∥ b)", "relative_intensity": 100, "raman_active": false, "kinetic_energy": "O 65%, Cr 34%", "motion": "stretches Cr–O antisymmetrically"}, {"frequency_cm-1": 857, "symmetry": "Ag", "relative_intensity": null, "raman_active": true, "kinetic_energy": "O 71%, Cr 29%", "motion": "stretches Cr–O antisymmetrically"}, {"frequency_cm-1": 870, "symmetry": "Bu (⊥ b)", "relative_intensity": 49, "raman_active": false, "kinetic_energy": "O 81%, Cr 18%", "motion": "stretches Cr–O"}, {"frequency_cm-1": 950, "symmetry": "Bu (⊥ b)", "relative_intensity": 49, "raman_active": false, "kinetic_energy": "O 80%, Cr 20%", "motion": "stretches Cr–O"}, {"frequency_cm-1": 963, "symmetry": "Ag", "relative_intensity": null, "raman_active": true, "kinetic_energy": "O 94%", "motion": "stretches Cr–O"}, {"frequency_cm-1": 1013, "symmetry": "Bu (⊥ b)", "relative_intensity": 35, "raman_active": false, "kinetic_energy": "O 76%, Cr 24%", "motion": "stretches Cr–O"}, {"frequency_cm-1": 1048, "symmetry": "Ag", "relative_intensity": null, "raman_active": true, "kinetic_energy": "O 70%, Cr 30%", "motion": "stretches Cr–O antisymmetrically"}]}, "ground_state": {"method": "r²SCAN", "program": "dft", "energy_above_hull_meV_per_atom": 0, "magnetic_order": "none"}, "notes_on_the_results": {"notes": ["The Born charges, as means over directions and each element's atoms, are 1.25 for Na, 4.24 for Ga, 3.28 for Cr and −1.51 for O. A line's dipole needn't follow from the mean Born charges, since their principal values run from 2.98 to 5.21 for Ga and from −3.64 to −0.40 for O."]}, "run_times": {"this_property": ["r²SCAN DFPT Γ-point phonons, permittivity and Born charges with their ground state (12 atoms, 96 k-points, further k-points of its own for the field's response): 42 s on 16 vCPUs (Intel Xeon)."]}}